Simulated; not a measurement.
{"formula": "MnS", "space_group": "Fm-3m", "property": "the gap in a hybrid made for molecules, with unscreened exchange at long range", "method": {"name": "a long-range corrected hybrid, starting from the crystal as relaxed in r²SCAN", "program": "dft", "settings": {"hybrid": "LC-wPBE"}, "run_in": "LC-ωPBE", "as_run": ["The DFT code calculated the crystal as relaxed in r²SCAN, with no atom moved and in its magnetic order, in LC-ωPBE, which has no exact exchange at short range and 100% at long range, on PBE."], "in_general": "CAM-B3LYP (Yanai et al., 2004) and LC-ωPBE (Vydrov and Scuseria, 2006) lack a crystal's screening. Spin–orbit coupling and zero-point motion are left out. Allowing for those, in our tests CAM-B3LYP's gaps were 1 to 3 eV too wide in semiconductors and main-group oxides, and LC-ωPBE's 4 to 5, reaching 5 and 7 with partly filled d shells. CAM-B3LYP was within about 1 eV in alkali halides and alkaline-earth fluorides. The DFT code gives the levels and the moments. Our own scripts find the band edges, taking levels between the k-mesh's points from a like hybrid of shorter range."}, "notes": ["The DFT code calculated the crystal as relaxed in r²SCAN, with no atom moved and in its magnetic order, in LC-ωPBE, which has no exact exchange at short range and 100% at long range, on PBE."], "values": {"band_gap_by_LC-ωPBE_in_eV": 7.74}, "structure": {"cell": {"a": 5.169}, "sites": [["Mn", "4a", 0, 0, 0], ["S", "4b", 0.5, 0.5, 0.5]], "relaxed_in": "r²SCAN", "starting_structure": "a measured one from the Crystallography Open Database"}, "notes_on_the_results": {"notes": ["Band gap (LC-ωPBE): 7.74 eV, indirect. The least direct gap is 8.42 eV. That is in the zone of the magnetic cell, which is twice as large as the crystal's primitive cell and folds its bands. r²SCAN's own gap is 1.71 eV, and its least direct gap is 2.15 eV.", "Moments in LC-ωPBE: Mn 4.43 (4.30 before) μB, with a net moment of 0.00 μB per formula unit."]}, "run_times": {"this_calculation": ["LC-ωPBE single point (4 atoms, 108 k-points, spin-polarised): 10 s on 16 vCPUs (AMD EPYC).", "The DFT code, double-range-separated hybrid single point with band energies (4 atoms, 108 k-points, bands at 3 k-points, spin-polarised): 16 s on 16 vCPUs (AMD EPYC).", "Together these used 6.9 vCPU-minutes."]}}